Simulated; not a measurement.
{"formula": "K3OCl", "space_group": "Pnma", "property": "band gap", "method": {"name": "HSE06, without phonons or spin–orbit coupling, but for the values that name the coupling", "program": "dft", "known_error": "In our tests on 150 semiconductors to which it gave 1 to 4 eV, HSE06 missed the measured gap by 0.3 eV on average, and was up to about 1 eV too narrow in ionic ones."}, "caution": "The crystal's structure or ground state is in some doubt; see the notes after the results.", "structure": {"cell": {"a": 7.265, "b": 10.146, "c": 7.09}, "sites": [["K", "4c", 0.022, 0.25, 0.0721], ["K", "8d", 0.2082, 0.0383, 0.7069], ["O", "4a", 0, 0, 0], ["Cl", "4c", 0.4532, 0.25, 0.9876]], "relaxed_in": "r²SCAN+rVV10", "starting_structure": "a calculated one from the Materials Project"}, "values": {"band_gap_eV": 2.42, "gap_type": "direct", "valence_top_at": "Γ", "conduction_bottom_at": "Γ", "least_direct_gap_eV": 2.42, "band_gap_with_spin_orbit_eV": 2.41}, "ground_state": {"method": "r²SCAN+rVV10", "program": "dft", "energy_above_hull_meV_per_atom": 23, "band_gap_eV": 1.48, "magnetic_order": "none"}, "notes_on_the_results": {"notes": ["The gap with spin–orbit coupling is HSE06's, less the 0.01 eV that the coupling takes from the gap in r²SCAN on this structure.", "The remaining notes are on the crystal's structure and ground state.", "Only estimates put some other structures of this formula higher, so one may still be lower. They rest on stored DFT results in the DFT code's r²SCAN, shifted by a fit to the scale of the DFT code's r²SCAN+rVV10. Only the shift depends on structures that a learned potential relaxed."]}, "run_times": {"this_property": ["HSE06 single point with band energies (20 atoms, 36 k-points, bands at 6 k-points): 33 s on 32 vCPUs (AMD EPYC).", "r²SCAN single point, 2 runs (20 atoms): 12 s (24 k-points) and 23 s (72 k-points) on 4 vCPUs (AMD EPYC).", "r²SCAN single point with band energies (20 atoms, 24 k-points, bands at 42 k-points): 13 s on 16 vCPUs (AMD EPYC).", "r²SCAN single point with band energies (20 atoms, 24 k-points, bands at 4 k-points): 13 s on 4 vCPUs (AMD EPYC).", "r²SCAN+SOC single point with band energies (20 atoms, 24 k-points, with a search for the band edges over many further k-points): 25 s on 16 vCPUs (AMD EPYC).", "Together these used 31 vCPU-minutes.", "Of these, the runs added for a study of the band edges with spin–orbit coupling (methods run: r²SCAN, r²SCAN+SOC) used 13 vCPU-minutes.", "A calculation may also rest on runs that weren't added for it."]}}